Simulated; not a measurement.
{"formula": "MnIrSe4", "space_group": "P2/m", "property": "one free layer's structure and bands, and the energy to peel it off the crystal", "method": {"name": "r²SCAN+rVV10", "program": "dft", "known_error": "Layers with moments or a Hubbard U are all but untested against measurement, and in our tests of r²SCAN+rVV10 on others its exfoliation energies lay within the wide scatter of measurements for three crystals and 35% under the one measurement for a fourth, and of gapless layers only graphene has been compared, whose work function it put 0.3 eV too low."}, "notes": ["Energies are for each Å² that the layer has in the crystal.", "The layer's values leave out spin–orbit coupling.", "The free layer keeps the order of spins that it has within the crystal, though the crystal as a whole is antiferromagnetic, and no other was tried.", "r²SCAN can give a metal moments that the real one lacks, so the layer's may be false, and so may the bands that it has with them.", "The shortest contact between the crystal's layers is Se–Se.", "The layer was relaxed with about 14 Å of vacuum between its images, keeping its symmetry, and wasn't tested for distortions or unstable vibrations. Its cell is converged to about 0.3% by its stress, with any steps made between relaxations in fixed cells.", "The space group and the ground state are the bulk crystal's, as are the sizes of the errors in the later notes, though their warnings about the method hold for the layer too.", "The remaining notes are on the crystal's structure and ground state.", "Without a U, r²SCAN+rVV10 can turn an insulating sulfide or selenide with moments into a metal, as r²SCAN did GaV₄S₈ in our tests, though most such metals had no gap in HSE06 either.", "r²SCAN+rVV10 can give a metal moments that are too large, or that the real one lacks, and can choose the wrong order."], "values": {"exfoliation_energy_meV_per_Å2": 29.8, "exfoliation_energy_meV_per_atom": 114, "layer_band_gap_eV": 0.0, "layer_states_at_fermi_level_per_eV_per_atom": 0.49, "layer_work_function_eV": 5.58, "layer_magnetic_order": "ferrimagnetic", "layer_net_moment_μB_per_formula_unit": 0.12, "layer_thickness_between_outermost_nuclei_Å": 3.0, "layer_strain_when_freed_percent": -3.1, "layer_spacing_in_the_crystal_Å": 5.3, "shortest_contact_between_layers_Å": 3.24}, "structure": {"free_layer": {"layer_group_in_its_standard_setting": "p2/m11", "cell": {"a": 3.562, "b": 12.059, "gamma": 90.0}, "columns": ["element", "x", "y", "height_Å", "moment_within_its_sphere_μB"], "atoms": [["Mn", 0.0, 0.0, 0.0, 3.18], ["Mn", 0.0, 0.5, 0.0, -3.23], ["Ir", 0.5, 0.7625, -0.059, -0.05], ["Ir", 0.5, 0.2375, 0.059, -0.05], ["Se", 0.0, 0.8363, -1.499, -0.08], ["Se", 0.5, 0.0769, -1.458, -0.11], ["Se", 0.5, 0.5855, -1.394, 0.13], ["Se", 0.0, 0.3277, -1.336, 0.07], ["Se", 0.0, 0.6723, 1.336, 0.07], ["Se", 0.5, 0.4145, 1.394, 0.13], ["Se", 0.5, 0.9231, 1.458, -0.11], ["Se", 0.0, 0.1637, 1.499, -0.08]], "relaxed_in": "r²SCAN+rVV10"}, "bulk_crystal": {"cell": {"a": 5.295, "b": 3.674, "c": 6.221, "beta": 89.67}, "sites": [["Mn", "1a", 0, 0, 0], ["Ir", "1f", 0, 0.5, 0.5], ["Se", "2m", 0.2556, 0, 0.6574], ["Se", "2n", 0.2515, 0.5, 0.1617]], "relaxed_in": "r²SCAN+rVV10", "starting_structure": "a calculated one from the Alexandria database"}}, "ground_state": {"method": "r²SCAN+rVV10", "program": "dft", "energy_above_hull_meV_per_atom": 55, "magnetic_order": "antiferromagnetic"}, "run_times": {"this_property": ["r²SCAN+rVV10 single point, 11 runs (12 atoms, spin-polarised): from 28 s (80 k-points, cell with vacuum) to 1.9 min (975 k-points) on 16 vCPUs (AMD EPYC), summing to 13 min.", "r²SCAN+rVV10 relaxation in a fixed cell, 7 runs (12 atoms, 75 k-points, spin-polarised, cell with vacuum): from 36 s (5 steps) to 77 s (14 steps) on 16 vCPUs (AMD EPYC), summing to 5.6 min.", "r²SCAN+rVV10 single point with band energies (12 atoms, 80 k-points, bands at 107 k-points, spin-polarised, cell with vacuum): 70 s on 16 vCPUs (AMD EPYC).", "Together these used 5.2 vCPU-hours."]}}